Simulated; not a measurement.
{"formula": "RbFeF4", "space_group": "P4/mbm", "property": "Bader charges", "method": {"name": "r²SCAN+U (U = 2.5 eV on Fe), with Bader's analysis of the density", "program": "our DFT code", "known_error": "In our tests on over 100 crystals, our DFT code's and VASP's mean charges of an element differed by 0.01 e in the median, and by about 0.3 e at most, in perchlorates, where our DFT code's match a calculation with all the electrons."}, "notes": ["A Bader charge is not an oxidation state: in a salt it's usually smaller, and in an alloy it also counts how the atoms share the space.", "Our own script averages the atoms' charges, and gives any maximum of the density on a bond between two like atoms of a non-metal or metalloid to those atoms.", "The remaining notes are on the crystal's structure and ground state.", "A real form can lie above another if it is made at high pressure or temperature. DFT can also misrank two forms, as r²SCAN puts rutile above anatase, and hcp Co above bcc.", "In our tests on five chlorides and bromides, the gap in r²SCAN with a U was up to 1.5 eV too narrow. We have tested no fluoride, whose gap may be several eV too narrow.", "r²SCAN+U can choose the wrong magnetic order, or give one to a crystal that really has none."], "structure": {"cell": {"a": 5.363, "c": 6.443}, "sites": [["Rb", "2c", 0, 0.5, 0.5], ["Fe", "2a", 0, 0, 0], ["F", "4e", 0, 0, 0.2934], ["F", "4g", 0.1868, 0.6868, 0]], "relaxed_in": "r²SCAN+U (U = 2.5 eV on Fe)", "starting_structure": "a calculated one from the Materials Project"}, "values": {"mean_charges_e": {"Rb": 0.92, "Fe": 2.15, "F": -0.77}, "mean_basin_volumes_Å3": {"Rb": 26.1, "Fe": 7.1, "F": 14.9}}, "ground_state": {"method": "r²SCAN+U", "program": "our DFT code", "energy_above_hull_meV_per_atom": 7, "magnetic_order": "antiferromagnetic"}, "notes_on_the_results": {"notes": ["The remaining notes are on the crystal's structure and ground state.", "The crystal lies 7 meV per atom above another structure of this formula, a measured one (COD 1000439) in space group Pbcm."]}, "run_times": {"this_property": ["Our DFT code, r²SCAN+U single point with Bader charges (24 atoms, 100 k-points, spin-polarised): 20 s on 16 vCPUs (AMD EPYC)."]}}